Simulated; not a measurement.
{"formula": "Na4SiO4", "space_group": "P-1", "property": "relaxed structure and formation energy", "method": {"name": "r²SCAN", "program": "dft", "known_error": "On oxides and halides in our tests, it missed measured formation enthalpies by 0.07 eV per atom and volumes by 1% on average. Its competing phases and elements may have used any of our builds. Put on one zero, their energies agreed within 0.13 meV per atom in nine of ten, but about one magnetic run in fifty ended in another state."}, "notes": ["A learned potential took the relaxation's first steps, and DFT finished it. No distortion of lower symmetry was looked for, except any that an order of spins or orbitals brings, so the crystal may be unstable against one.", "The hull is built from a list of measured and predicted phases of these elements, in the same method. Most of those were relaxed by a learned potential and then loosely by DFT, which in a few left the potential's cell as it was.", "A label such as Na1 counts that element's sites, in the structure's order.", "The formation energy is relative to bcc Na, diamond Si and O₂ molecules.", "Our list of phases has no other structure of this formula, so none was compared.", "The gap in r²SCAN is typically 20 to 30% too narrow, by our tests."], "values": {"formation_energy_eV_per_atom": -2.278, "energy_above_hull_meV_per_atom": 0, "cohesive_energy_eV_per_atom": 4.54, "band_gap_eV": 3.98, "gap_is_direct": false, "least_direct_gap_eV": 4.06, "density_g_per_cm3": 2.69, "volume_Å3_per_atom": 12.62, "magnetic_order": "none", "dimensions_of_bonding": 3, "is_polar": false, "nearest_neighbours_Å": {"Si–O": 1.64, "Na–O": 2.26}, "neighbours": {"Na1": "5 O at 2.30 to 2.44 Å [distorted NaO₅ square pyramid]", "Na2": "5 O (4 at 2.32 to 2.39 and 1 at 2.83 Å) [1 more O at 3.28 Å]", "Na3": "4 O (1 at 2.26, 1 at 2.29 and 2 at 2.30 Å) [NaO₄, with angles of 89 to 123°]", "Na4": "6 O (5 at 2.33 to 2.46 and 1 at 3.09 Å), 3 Si (1 at 2.89, 1 at 2.92 and 1 at 3.10 Å) and 7 Na at 3.00 to 3.26 Å [1 more O at 3.56 Å]", "Si": "4 O (1 at 1.64 and 3 at 1.65 Å) [SiO₄ tetrahedron, angles 107 to 113°]", "O1, O2 and O4": "1 Si at 1.65 Å and 5 Na at 2.29 to 2.46 Å", "O3": "1 Si at 1.64 Å and 5 Na (3 at 2.26 to 2.32 and 2 at 2.83 to 3.09 Å)"}, "shortest_distances_of_other_pairs_Å": {"Na–Na": 2.84}, "lowest_mixture_of_other_formulas": [{"formula": "Na6Si2O7", "space_group": "P-1", "share_of_atoms": 0.833, "formation_energy_eV_per_atom": -2.377, "structure_is_from": "the Materials Project"}, {"formula": "Na2O", "space_group": "Fm-3m", "share_of_atoms": 0.167, "formation_energy_eV_per_atom": -1.356, "structure_is_from": "the Materials Project"}], "energy_above_that_mixture_meV_per_atom": -71}, "measured": ["The measured enthalpy of formation is −2.42 eV per atom, at room temperature, taken here to be of the form with space group P-1 (quoted by Friedrich et al., arXiv:1811.08952, 2018).", "The measured standard entropy is 21.76 J/(K·mol of atoms), at 298 K (quoted by Tanaka, 1965).", "A measured enthalpy of formation is usually for about 298 K, and from the elements in their standard states. It includes zero-point motion and the heat that the compound and its elements take up from 0 K, which a calculated formation energy leaves out.", "Measured: density 2.65 g/cm³.", "Measured: density 2.5 g/cm³.", "Measured: formation enthalpy -507.25 kcal/mol (298 K).", "Measured: formation enthalpy -2083 kJ/mol (298 K).", "Measured: formation enthalpy -2100 kJ/mol (298 K, Kubaschewski's thermochemical tables).", "Measured: volume 12.71 Å³/atom (diffraction)."], "structure": {"cell": {"a": 5.554, "b": 5.561, "c": 8.387, "alpha": 71.81, "beta": 80.85, "gamma": 67.52}, "sites": [["Na", "2i", 0.2315, 0.4825, 0.0622], ["Na", "2i", 0.2362, 0.597, 0.67], ["Na", "2i", 0.2566, 0.2357, 0.4814], ["Na", "2i", 0.2665, 0.0457, 0.8901], ["Si", "2i", 0.2242, 0.843, 0.252], ["O", "2i", 0.0419, 0.15, 0.1479], ["O", "2i", 0.0414, 0.6534, 0.3061], ["O", "2i", 0.3537, 0.8466, 0.4129], ["O", "2i", 0.4638, 0.7089, 0.1255]], "relaxed_in": "r²SCAN", "before_relaxation": {"source": "a calculated one from the Materials Project", "space_group": "P-1", "cell": {"a": 5.541, "b": 5.55, "c": 8.378, "alpha": 71.76, "beta": 80.91, "gamma": 67.55}, "sites": [["Na", "2i", 0.2322, 0.4812, 0.063], ["Na", "2i", 0.2348, 0.599, 0.6702], ["Na", "2i", 0.2573, 0.2357, 0.4825], ["Na", "2i", 0.2642, 0.0465, 0.8916], ["Si", "2i", 0.2243, 0.8427, 0.2523], ["O", "2i", 0.041, 0.1502, 0.1471], ["O", "2i", 0.0416, 0.6519, 0.306], ["O", "2i", 0.3524, 0.8477, 0.4137], ["O", "2i", 0.4651, 0.7085, 0.126]]}}, "notes_on_the_results": {"notes": ["Through its 4 to 6 O, each Na shares a face with 0 to 1 Na, edges with 4 to 7 Na and 0 to 3 Si, and corners with 6 to 9 Na (Na–O–Na 76 to 164°) and 0 to 4 Si. Through its 4 O, Si shares edges with 5 Na, and corners with 10 Na.", "The relaxed crystal is itself among the listed phases, one from the Materials Project, and the Materials Project or the COD lists a sample in its space group.", "No moments survive from a start with parallel spins.", "The band gap is indirect, from the zone-boundary point k = (0.5, 0, 0.5) to Γ. The least direct gap lies at Γ. Here k is in the reciprocal axes of the conventional cell."]}, "run_times": {"relaxation_and_ground_state": ["The learned potential PET-MAD, first guess at the structure, which DFT may not use (18 atoms): 9 s on 4 vCPUs (AMD EPYC).", "r²SCAN single point, 2 runs (18 atoms): 17 s (196 k-points) and 26 s (48 k-points, spin-polarised) on 4 vCPUs.", "r²SCAN relaxation (18 atoms, 48 k-points, 5 steps): 59 s on 4 vCPUs (AMD EPYC 7571).", "r²SCAN single point with band energies, 2 runs (18 atoms, 48 k-points): 11 s (bands at 29 k-points) and 41 s (bands at 190 k-points) on 4 vCPUs (Intel Xeon).", "Together these used 11 vCPU-minutes."]}}